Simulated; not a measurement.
{"formula": "Mg5Au4", "space_group": "P6_3/mcm", "property": "optical response and colour of a metal", "method": {"name": "r²SCAN", "program": "dft", "known_error": "In our tests on 21 metals, its reflectance near 633 nm missed the measured one by 4 percentage points in the median, but by 19 to 28 in copper, TiN and AuAl₂, and in an earlier test by 38 in VN."}, "notes": ["The spectrum is that of independent particles, without local fields or spin–orbit coupling. The free electrons' damping isn't calculated, but taken as 0.1 eV. The transitions between bands are smeared by 0.1 eV, and their lifetimes, which would smooth peaks and dips, are left out.", "A reflectance is a flat surface's at normal incidence, and the colour is that of its mirror reflection in daylight. They and ε are means over polarisations. The film is free-standing and has that mean ε, and the sunlight is AM1.5G. The sphere is far smaller than the wavelength, and a value for a range is a mean over photon energy.", "r²SCAN puts the filled d bands of Au too high, so any transitions from them begin too low, in a true metal by some tenths of an eV.", "The lowest plasmon is taken as the first energy at which ε₁ rises through zero with an ε₂ under 2, or under 5 if that zero is sharp. The strongest peak of energy loss can lie far higher. Over 8 eV ε₁ often grazes zero, so the plasmon can be many eV wide, and another zero could have counted. Its energy hasn't been tested against measurement."], "values": {"unscreened_plasma_energy_of_free_electrons_eV": 5.92, "least_unscreened_plasma_energy_over_polarisations_eV": 5.67, "polarisation_of_plasmon_and_onset": "along c", "lowest_plasmon_eV": 8.95, "interband_onset_eV": null, "reflectance_percent": {"450 nm": 81, "550 nm": 81, "633 nm": 83, "650 nm": 83}, "permittivity_at_633_nm": {"ε1": -24, "ε2": 13}, "interband_ε2": {"0.5 eV": 108, "0.75 eV": 80, "1 eV": 69, "1.25 eV": 44, "1.5 eV": 24, "2 eV": 12, "3 eV": 4.5, "5 eV": 3.3}, "plasmonic_quality_−ε1/ε2_at_633_nm": 1.8, "colour_CIELAB": {"L*": 93, "a*": 0, "b*": 1, "C*": 1}, "sunlight_absorbed_by_an_opaque_piece_percent": 17, "daylight_through_a_10_nm_film_percent": 26, "width_of_hyperbolic_range_eV": 0.0, "absorption_of_a_small_sphere_in_water_um2_per_um3": {"400 to 700 nm": 13, "700 to 1350 nm": 1.8}, "mean_interband_ε2_from_800_to_2500_nm": 63}, "structure": {"cell": {"a": 8.15, "c": 5.699}, "sites": [["Mg", "4d", "1/3", "2/3", 0], ["Mg", "6g", 0.291, 0, 0.25], ["Au", "2b", 0, 0, 0], ["Au", "6g", 0.6205, 0, 0.25]], "relaxed_in": "r²SCAN", "starting_structure": "a calculated one from the Alexandria database"}, "ground_state": {"method": "r²SCAN", "program": "dft", "energy_above_hull_meV_per_atom": 40, "magnetic_order": "none"}, "notes_on_the_results": {"notes": ["The free electrons' plasma energy is 5.92 eV (5.7 across c and 6.4 along c). The plasmon is given for light polarised along c, where the crystal conducts best. With the transitions between bands, the lowest plasmon lies at 8.95 eV, where that polarisation's ε₁ rises through zero and ε₂, with the free electrons' part, is 1.4.", "For light polarised along c, the ε₂ of the transitions between bands is already over 1 at 0.3 eV, the lowest energy that is looked at, so no onset is given. A clear window, in which it stays under 1 just above the plasmon, is looked for only where the plasmon lies under 5 eV.", "At 633 nm, depending on the polarisation, it reflects 86% across c and 77% along c, a contrast of 9 points.", "The absorption of a small sphere of it in water has no strong, clear peak between 0.5 and 5 eV, but rises to 130 μm² per μm³ by 5 eV. The sphere's plasmon needs ε₁ near −3.5 and a small ε₂."]}, "run_times": {"this_property": ["r²SCAN single point with independent-particle optics (18 atoms, 216 k-points, 224 bands, k·p interpolation between the k-points): 3.4 min on 4 vCPUs (Intel Xeon)."]}}